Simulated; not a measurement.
{"material": "amorphous As₄₄Ge₂₀Se₃₆", "nominal_atomic_percent": {"As": 44.0, "Ge": 20.0, "Se": 36.0}, "how_its_cells_were_made": "A learned potential (a NEP) cooled 6 melts of about 100 atoms (starting temperature 1200 K) at 0.7 K/ps, under 0.3 GPa, and another, PET-MAD, annealed them. VASP, in r²SCAN+rVV10 without spin, then relaxed each glass's atoms and volume at 0 K. The melts were cooled under a load, which was chosen to bring six trial glasses near their measured densities. So fast a quench leaves more disorder than a real glass has, and the composition may really crystallise or unmix.", "cell": "Number 5 of 6. One cell's values scatter about the glass's.", "atoms_in_the_cell": {"As": 44, "Ge": 20, "Se": 36}, "structure": {"method": "A learned potential's quench, last relaxed in r²SCAN+rVV10 by our DFT code.", "cubic_cell_side_angstrom": 14.319, "positions_angstrom": {"As": [[12.16, 11.48, 10.98], [13.14, 8.38, 1.29], [2.06, 5.09, 13.32], [1.93, 10.66, 0.22], [10.65, 2.3, 1.46], [8.72, 11.87, 2.78], [0.42, 10.73, 3.29], [13.46, 5.71, 6.36], [4.35, 3.86, 6.74], [1.28, 2.94, 12.51], [3.33, 2.43, 11.2], [0.74, 9.86, 12.51], [8.53, 1.01, 1.82], [8.98, 11.23, 9.24], [6.33, 11.95, 2.21], [12.74, 3.66, 5.1], [0.4, 12.27, 1.3], [12.55, 11.31, 0.49], [4.76, 12.11, 4.19], [5.42, 0.93, 14.29], [10.43, 4.12, 4.34], [13.75, 10.8, 9.16], [0.61, 6.85, 4.69], [1.64, 4.55, 4.56], [1.23, 4.49, 6.98], [1.84, 6.69, 7.96], [9.59, 3.96, 14.18], [11.36, 13.77, 10.66], [4.14, 4.57, 4.36], [12.33, 10.21, 2.73], [7.03, 13.01, 6.97], [0.15, 12.95, 8.21], [0.99, 13.61, 10.43], [9.07, 13.19, 0.69], [6.76, 3.61, 7.32], [4.1, 0.27, 12.32], [4.54, 2.37, 3.22], [6.1, 0.41, 5.4], [1.22, 8.86, 1.82], [9.26, 14.08, 3.85], [1.52, 11.16, 10.48], [10.99, 5.88, 0.51], [13.37, 13.34, 11.98], [4.11, 2.85, 0.86]], "Ge": [[6.63, 12.9, 12.2], [1.85, 6.46, 11.31], [6.04, 9.53, 2.61], [1.94, 1.79, 0.27], [6.84, 10.02, 9.74], [11.45, 13.37, 1.11], [9.7, 5.37, 6.34], [4.88, 12.68, 8.12], [6.64, 2.65, 13.09], [12.79, 5.57, 12.16], [12.53, 0.04, 8.61], [3.63, 9.28, 8.23], [2.55, 1.0, 3.5], [11.94, 2.77, 7.23], [6.72, 9.42, 13.46], [10.94, 6.44, 3.72], [9.51, 4.01, 11.64], [4.13, 1.43, 6.59], [9.13, 12.08, 12.65], [7.04, 10.28, 5.92]], "Se": [[9.29, 10.39, 7.05], [7.36, 5.72, 6.36], [5.3, 11.28, 13.45], [7.55, 8.56, 4.16], [9.63, 7.28, 1.92], [6.12, 8.8, 7.82], [3.19, 13.2, 2.61], [10.97, 7.03, 12.72], [2.19, 13.93, 13.63], [5.13, 11.65, 10.3], [11.64, 13.9, 3.44], [11.9, 1.01, 14.16], [4.08, 0.52, 8.78], [10.9, 0.67, 6.96], [14.2, 5.64, 14.11], [5.11, 3.96, 11.77], [8.98, 10.0, 13.9], [6.69, 8.26, 11.33], [7.52, 2.31, 5.42], [5.86, 7.96, 0.83], [2.7, 8.53, 12.13], [3.93, 9.87, 3.71], [8.48, 1.72, 11.93], [11.95, 3.4, 11.74], [13.66, 2.17, 8.73], [1.96, 0.87, 5.78], [13.25, 6.43, 2.84], [10.53, 4.41, 8.33], [0.63, 1.68, 2.25], [7.33, 4.29, 0.43], [13.99, 6.52, 10.34], [3.22, 7.66, 6.31], [10.61, 7.55, 5.77], [8.16, 13.51, 9.08], [3.36, 5.78, 9.61], [3.27, 11.42, 6.98]]}}, "density": {"method": "The volume that VASP's r²SCAN+rVV10 gave after the learned potential's quench.", "known_error": "It was about 4% under the measured density in 32 chalcogenide glasses and films.", "g_per_cm3": 4.29}, "thermal_conductivity": {"method": "Calculated by the harmonic theory of Allen and Feldman, in r²SCAN+rVV10 without spin, by our plane-wave PAW DFT code. That relaxed the cell's atoms again at its volume, to 0.003 eV/Å, and found its force constants by perturbation theory, at 300 eV and Γ. They were interpolated to 4×4×4 wavevectors, with the long-ranged forces of the Born charges. A mode's diffusivity sums its couplings to the others by the heat flux, and we gave that sum's delta function a Gaussian's standard deviation of 0.45 meV, which is four spacings of the lower half of the modes. The modes have Bose–Einstein statistics, and the structure is frozen at every temperature. Anharmonicity, the long free paths of sound waves, any electrons' heat and a film's interfaces are left out.", "known_error": "It usually reads low, and it failed its check on changes. For about 35 chalcogenide glasses and films at room temperature, it gave a median of about 0.75 of the measured value, and 0.6 to 1.15 for eight in ten. Most bulk selenides read about 0.7, as did Ge₂Sb₂Te₅, the best-measured film, while one laboratory's films and two Te-rich glasses mostly read high. It followed the changes among bulk Ge–Ga–Se glasses, but among like tellurides it did worse than assuming none. Other temperatures are unchecked, and many such glasses soften or crystallise below 600 K.", "at_300_k_w_per_m_k": 0.136, "along_x_y_and_z_at_300_k_w_per_m_k": [0.124, 0.131, 0.152], "by_temperature_w_per_m_k": {"100 K": 0.121, "150 K": 0.129, "200 K": 0.133, "250 K": 0.135, "300 K": 0.136, "400 K": 0.137, "500 K": 0.137, "600 K": 0.138}}, "dielectric_response": {"method": "Perturbation theory in r²SCAN+rVV10 by our DFT code, on one shifted k-point, with the ions' part from the harmonic modes at Γ. One soft mode can dominate that part in a cell.", "known_error": "These weren't checked against measurements, and defect levels in a quenched cell's gap can inflate them. In 99 chalcogenide cells the electronic constant was a median 6% above that of a method in VASP, and the static one 9%. In this cell, the program warned that the k-points may be too few for this response.", "electronic_dielectric_constant": 8.43, "static_dielectric_constant": 11.0, "mean_born_charges_e": {"As": 0.27, "Ge": 1.92, "Se": -1.4}}, "run_times": ["r²SCAN+rVV10 relaxation, perturbation theory with a field and Allen–Feldman sums in our DFT code (100 atoms): 1,091 s on 16 vCPUs (AMD EPYC)."]}